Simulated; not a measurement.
{"material": "amorphous SiO₂/largely crystalline HfO₂ with an oxide layer of 50% Ga and 50% Y", "family": "dipole layers between amorphous silica and largely crystalline hafnia", "design": {"dopant": "Ga", "codopant": "Y", "share": 50}, "added_cations_1e14_per_cm2": {"Ga": 3.63, "Y": 3.63}, "method": "Learned potentials made this structure. NEP89 quenched the two films, and PET-MAD relaxed them, and then, with every mass set to 25 u, melted the middle of the stack at 5000 K, held it at 3200 K for 4.5 ps, cooled it to 1400 K in 9 ps and then to 100 K, and relaxed it. r²SCAN at 500 eV (PAW, Γ point, dipole correction) then relaxed it for up to 12 steps, towards 0.12 eV/Å. Atoms tagged 0 stayed where the potentials put them, and those tagged 2 moved as one body. The undoped stacks' and crystalline oxides' values were calculated beforehand in the DFT code, with the same PAW files. A threshold shift is the vacuum step of a blank, which is the same stack with a layer of HfO₂, less this stack's.", "check_against_measurements": "This method missed its check: for six elements, differences between mean shifts were 0.32 V off, where 0.25 was allowed and predicting no change gives 0.44. That supports a large change's direction, and not its size. The other quantities are unchecked. No measured shift was compared for Ga. Measured with Y alone, in other stacks: −0.14 V for 0.1 nm of its oxide, and −0.22 V for 0.7 nm (Zheng et al., IEEE Transactions on Electron Devices, 2022).", "limits": "There is no silicon channel, gate metal or fixed charge, and the layer was put at the interface by hand. The potentials have no explicit long-range electrostatics. PET-MAD's energies favour large dipoles more than r²SCAN's do, so it probably exaggerates differences between layers. The slab's free faces can set its gap. The melt's height is fixed by an assumed volume for each oxide, which the added thickness mostly repeats.", "note": "This is one small glass. Its step scatters from glass to glass by 0.6 to 1.2 V, depending on the layer, so only the mean of many is a prediction. A state's shares are as the DFT code divides it among the atoms, and another division would give other shares.", "zero_of_the_shifts": "The blank only adds HfO₂ to HfO₂, which should shift nothing, yet its vacuum step lies 0.26 ± 0.05 V from that of the stack with no layer, for an unknown cause. So the zero of these shifts is unsure by about that much, and those from the blank were mostly more negative than the measured ones. This layer's mean shift is negative from the blank and positive from the stack with no layer, so the calculation doesn't show which way it moves a threshold.", "threshold_shift_of_all_cells_V": {"mean": -0.249, "standard_error": 0.071, "cells": 126, "mean_from_the_stack_with_no_layer": 0.009}, "r2SCAN": {"vacuum_step_hafnia_less_silica_eV": -1.103, "slab_gap_eV": 4.286, "highest_filled_state_shares": {"O": 0.96, "Si": 0.0, "Hf": 0.04, "Y": 0.0, "Ga": 0.0}, "lowest_empty_state_shares": {"O": 0.56, "Si": 0.02, "Hf": 0.18, "Y": 0.03, "Ga": 0.2}, "threshold_shift_V": -0.523, "largest_force_left_eV_per_angstrom": 0.082, "dopants": {"Ga": {"effective_coordination_number": 3.82, "oxygen_bond_angstrom": 1.842, "share_of_its_oxygens_on_Si": 0.33, "share_of_its_oxygens_on_Hf": 0.6}, "Y": {"effective_coordination_number": 5.08, "oxygen_bond_angstrom": 2.248, "share_of_its_oxygens_on_Si": 0.33, "share_of_its_oxygens_on_Hf": 0.61}}, "Si_O_Si_bridges": 42, "oxygens_on_one_Si": 12, "O_O_bonds": 0}, "structure_from_the_learned_potentials": {"cell_angstrom": [10.5, 10.5, 29.0], "elements": "O O O Si O Si Si Si O O O O O O Si O Si Si O O O O O O Si O Si O O Si Si Si O Si O O O Si Si O O O O O O O O Si O O O Si O Si O O O O O O Si O Si O Si O Si O Si O Si O O O O O O O Hf O O O O O O Hf Hf Hf O Hf O Hf O O Hf O O O O O O O O O O Hf O O Hf O O O O Hf O Hf Hf O O O O Hf O Hf O O Hf O O O Hf Hf O O Hf Hf Hf Hf O Hf Hf O O Hf Y Y Ga Y O O O Ga Ga O O O O O O O O O Y Ga", "tags": "10100011111111100111100011000101010111110011101110101110000000100111000011211211212212221111122212121121122211221111222221211221111121222221222111111111111111111111", "positions_angstrom": [[4.893, 5.661, 14.182], [4.009, 0.845, 5.805], [1.982, 1.503, 11.483], [4.506, 9.771, 5.92], [3.148, 3.468, 6.272], [2.521, 4.906, 6.869], [2.64, 6.101, 9.51], [9.241, 2.937, 9.312], [4.615, 0.886, 11.658], [0.562, 3.691, 12.224], [9.858, 1.386, 12.086], [8.221, 8.03, 11.599], [1.573, 5.337, 10.448], [5.664, 8.174, 12.71], [2.273, 8.839, 15.789], [4.399, 2.02, 8.165], [7.486, 9.611, 6.111], [4.966, 3.041, 9.355], [2.846, 8.952, 17.311], [3.836, 3.133, 10.519], [7.89, 9.544, 14.242], [7.993, 0.663, 5.97], [10.472, 0.589, 6.354], [8.596, 8.468, 5.697], [5.928, 0.666, 10.716], [6.486, 6.146, 11.122], [9.773, 7.464, 6.253], [3.448, 8.718, 5.209], [9.188, 4.302, 8.382], [3.493, 2.092, 11.752], [3.411, 1.947, 6.867], [6.907, 7.304, 12.178], [0.634, 7.739, 5.363], [0.574, 2.283, 11.413], [2.069, 1.305, 7.526], [10.286, 8.585, 13.201], [10.163, 6.214, 12.037], [7.469, 8.059, 14.771], [1.003, 5.253, 11.995], [8.357, 2.956, 10.715], [2.666, 6.396, 6.161], [0.243, 10.16, 8.75], [0.002, 8.353, 10.523], [5.64, 4.559, 9.2], [2.0, 5.631, 13.169], [9.349, 5.873, 6.18], [5.765, 9.832, 9.838], [9.817, 7.793, 11.859], [1.913, 7.504, 9.033], [8.902, 1.745, 8.248], [6.122, 2.034, 9.869], [9.834, 4.478, 6.894], [3.971, 6.329, 10.392], [8.287, 1.812, 11.917], [0.237, 2.618, 9.855], [1.863, 9.152, 7.049], [10.144, 7.732, 7.83], [6.03, 9.548, 5.338], [9.42, 3.087, 6.088], [0.948, 4.583, 7.043], [9.185, 1.55, 6.648], [3.348, 5.159, 8.226], [5.473, 6.089, 9.827], [7.209, 9.273, 7.674], [2.166, 7.961, 5.934], [7.357, 0.551, 11.49], [0.511, 8.456, 9.009], [7.594, 2.211, 13.392], [1.078, 0.036, 7.41], [4.611, 9.432, 7.518], [5.838, 8.989, 8.472], [5.655, 7.423, 8.861], [0.111, 6.202, 18.174], [1.456, 10.138, 15.249], [1.767, 4.276, 23.739], [8.651, 1.774, 17.712], [10.274, 7.782, 20.122], [4.206, 0.767, 23.789], [10.135, 9.325, 14.984], [0.784, 2.245, 18.124], [1.802, 2.529, 21.782], [0.467, 9.688, 18.382], [1.766, 0.776, 23.735], [7.019, 7.77, 23.74], [3.65, 1.967, 17.631], [5.644, 4.27, 22.266], [0.396, 4.272, 22.263], [8.312, 6.019, 23.363], [5.23, 5.972, 18.152], [9.446, 2.55, 19.474], [5.505, 0.782, 20.104], [1.354, 4.387, 18.178], [0.239, 4.262, 20.088], [4.209, 4.269, 23.79], [5.644, 0.768, 22.267], [9.457, 0.772, 23.791], [8.238, 0.898, 19.991], [1.804, 9.52, 21.781], [2.568, 6.056, 18.071], [9.46, 4.271, 23.789], [3.02, 0.663, 19.747], [2.933, 4.024, 19.467], [9.775, 2.524, 21.973], [5.053, 3.372, 15.374], [7.517, 6.754, 13.694], [8.31, 9.519, 23.365], [9.78, 9.524, 21.976], [4.527, 2.519, 21.976], [9.436, 9.695, 19.773], [5.418, 9.723, 18.147], [7.054, 6.021, 21.78], [9.778, 6.021, 21.97], [7.879, 6.421, 18.713], [6.732, 4.627, 18.458], [2.848, 7.921, 19.761], [10.006, 2.572, 16.304], [8.309, 2.521, 23.366], [4.529, 9.518, 21.973], [7.055, 9.515, 21.782], [7.018, 4.273, 23.736], [1.768, 7.77, 23.733], [6.953, 0.654, 18.441], [1.805, 6.018, 21.777], [1.433, 7.808, 18.322], [6.497, 0.902, 16.175], [4.529, 6.018, 21.973], [0.393, 0.774, 22.266], [1.242, 4.01, 16.161], [8.03, 9.364, 18.399], [8.156, 4.11, 19.862], [4.236, 9.478, 19.722], [4.252, 2.46, 19.5], [9.46, 7.769, 23.786], [0.168, 0.859, 20.187], [0.396, 7.77, 22.261], [5.647, 7.768, 22.266], [3.06, 6.018, 23.362], [3.059, 2.52, 23.365], [4.209, 7.768, 23.79], [9.383, 5.846, 19.817], [3.06, 9.517, 23.364], [7.052, 2.519, 21.783], [7.016, 0.769, 23.736], [3.932, 5.986, 19.647], [6.442, 7.825, 17.803], [6.706, 4.398, 14.551], [1.49, 0.709, 18.815], [9.443, 5.683, 16.272], [6.032, 2.642, 18.237], [3.249, 8.216, 14.716], [0.886, 7.884, 16.101], [4.745, 7.458, 14.154], [7.658, 0.854, 14.734], [8.727, 7.802, 15.793], [9.665, 4.032, 17.782], [9.056, 3.827, 15.152], [3.497, 2.836, 13.147], [9.467, 0.807, 15.3], [6.06, 7.988, 15.548], [5.357, 7.754, 20.096], [7.25, 5.145, 16.525], [5.335, 4.323, 20.106], [3.101, 4.37, 14.506], [5.081, 2.065, 16.546]]}, "structure_after_r2SCAN": {"cell_angstrom": [10.5, 10.5, 29.0], "elements": "O O O Si O Si Si Si O O O O O O Si O Si Si O O O O O O Si O Si O O Si Si Si O Si O O O Si Si O O O O O O O O Si O O O Si O Si O O O O O O Si O Si O Si O Si O Si O Si O O O O O O O Hf O O O O O O Hf Hf Hf O Hf O Hf O O Hf O O O O O O O O O O Hf O O Hf O O O O Hf O Hf Hf O O O O Hf O Hf O O Hf O O O Hf Hf O O Hf Hf Hf Hf O Hf Hf O O Hf Y Y Ga Y O O O Ga Ga O O O O O O O O O Y Ga", "tags": "10100011111111100111100011000101010111110011101110101110000000100111000011211211212212221111122212121121122211221111222221211221111121222221222111111111111111111111", "positions_angstrom": [[5.136, 5.839, 13.912], [4.009, 0.845, 5.805], [2.038, 1.458, 11.407], [4.506, 9.771, 5.92], [3.148, 3.468, 6.272], [2.521, 4.906, 6.869], [2.681, 6.112, 9.475], [9.291, 2.941, 9.273], [4.67, 0.876, 11.644], [0.645, 3.669, 12.133], [9.919, 1.371, 11.966], [8.383, 8.038, 11.317], [1.571, 5.349, 10.349], [5.886, 8.344, 12.476], [2.498, 9.052, 15.417], [4.399, 2.02, 8.165], [7.486, 9.611, 6.111], [4.984, 3.036, 9.344], [3.133, 9.195, 16.904], [3.876, 3.128, 10.524], [8.118, 9.72, 14.016], [7.993, 0.663, 5.97], [10.472, 0.589, 6.354], [8.596, 8.468, 5.697], [5.976, 0.67, 10.698], [6.567, 6.156, 11.052], [9.773, 7.464, 6.253], [3.448, 8.718, 5.209], [9.188, 4.302, 8.382], [3.53, 2.057, 11.731], [3.411, 1.947, 6.867], [7.07, 7.394, 11.976], [0.634, 7.739, 5.363], [0.649, 2.264, 11.324], [2.069, 1.305, 7.526], [10.383, 8.56, 13.072], [10.191, 6.165, 11.982], [7.682, 8.242, 14.542], [1.055, 5.236, 11.904], [8.405, 3.001, 10.649], [2.666, 6.396, 6.161], [0.243, 10.16, 8.75], [0.258, 8.292, 10.49], [5.647, 4.554, 9.173], [2.093, 5.662, 13.018], [9.349, 5.873, 6.18], [5.798, 9.836, 9.829], [9.938, 7.757, 11.741], [2.011, 7.498, 8.908], [8.902, 1.745, 8.248], [6.154, 2.037, 9.842], [9.834, 4.478, 6.894], [3.999, 6.302, 10.394], [8.365, 1.847, 11.811], [0.298, 2.618, 9.773], [1.863, 9.152, 7.049], [10.144, 7.732, 7.83], [6.03, 9.548, 5.338], [9.42, 3.087, 6.088], [0.948, 4.583, 7.043], [9.185, 1.55, 6.648], [3.348, 5.159, 8.226], [5.496, 6.08, 9.807], [7.209, 9.273, 7.674], [2.166, 7.961, 5.934], [7.415, 0.583, 11.452], [0.603, 8.45, 8.943], [7.741, 2.36, 13.256], [1.078, 0.036, 7.41], [4.611, 9.432, 7.518], [5.838, 8.989, 8.472], [5.655, 7.423, 8.861], [0.489, 6.409, 17.827], [1.653, 10.329, 14.872], [2.27, 4.52, 23.372], [8.97, 2.058, 17.381], [10.734, 8.022, 19.749], [4.708, 1.011, 23.422], [10.328, 9.507, 14.758], [1.146, 2.459, 17.768], [2.305, 2.774, 21.415], [0.836, 9.935, 18.001], [2.268, 1.02, 23.368], [7.521, 8.015, 23.373], [3.924, 2.216, 17.328], [6.146, 4.514, 21.899], [0.898, 4.517, 21.896], [8.814, 6.264, 22.996], [5.611, 6.191, 17.805], [9.859, 2.773, 19.126], [5.923, 1.036, 19.773], [1.742, 4.613, 17.83], [0.655, 4.503, 19.734], [4.711, 4.513, 23.423], [6.146, 1.013, 21.9], [9.959, 1.016, 23.424], [8.67, 1.138, 19.649], [2.307, 9.765, 21.414], [2.946, 6.286, 17.726], [9.962, 4.515, 23.422], [3.413, 0.884, 19.403], [3.34, 4.278, 19.128], [10.277, 2.768, 21.606], [5.393, 3.543, 15.055], [7.739, 6.925, 13.491], [8.812, 9.763, 22.998], [10.282, 9.768, 21.609], [5.029, 2.763, 21.609], [9.852, 9.946, 19.429], [5.774, 9.944, 17.855], [7.556, 6.266, 21.413], [10.28, 6.266, 21.603], [8.268, 6.628, 18.372], [7.117, 4.841, 18.118], [3.266, 8.156, 19.38], [10.358, 2.792, 15.958], [8.811, 2.765, 22.999], [5.031, 9.762, 21.606], [7.557, 9.76, 21.415], [7.521, 4.517, 23.369], [2.27, 8.014, 23.366], [7.325, 0.884, 18.132], [2.307, 6.262, 21.41], [1.794, 8.025, 17.984], [6.766, 1.063, 15.965], [5.031, 6.263, 21.606], [0.895, 1.019, 21.899], [1.616, 4.224, 15.835], [8.411, 9.608, 18.088], [8.572, 4.335, 19.5], [4.628, 9.712, 19.436], [4.62, 2.7, 19.188], [9.962, 8.013, 23.419], [0.618, 1.087, 19.828], [0.898, 8.014, 21.894], [6.149, 8.012, 21.899], [3.562, 6.262, 22.995], [3.561, 2.765, 22.998], [4.711, 8.012, 23.423], [9.776, 6.07, 19.474], [3.562, 9.762, 22.997], [7.554, 2.764, 21.416], [7.518, 1.014, 23.369], [4.327, 6.218, 19.296], [6.824, 8.057, 17.524], [7.018, 4.605, 14.245], [1.918, 0.932, 18.398], [9.796, 5.902, 15.936], [6.339, 2.874, 17.9], [3.429, 8.416, 14.312], [1.133, 8.086, 15.802], [4.961, 7.631, 13.922], [7.902, 1.011, 14.551], [8.905, 7.996, 15.61], [10.066, 4.25, 17.429], [9.422, 4.043, 14.812], [3.5, 2.78, 13.134], [9.709, 0.992, 15.06], [6.264, 8.179, 15.294], [5.792, 7.988, 19.753], [7.612, 5.301, 16.198], [5.749, 4.564, 19.77], [3.377, 4.512, 14.293], [5.367, 2.258, 16.249]]}, "run_times": ["melt and quench of 2 cells with the learned potential PET-MAD, 64 runs (164 atoms): 1,965 to 5,488 s each on 4 vCPUs (AMD EPYC, Intel Xeon).", "r²SCAN relaxation, 127 runs (164 atoms): 103 to 983 s each on 16 vCPUs (AMD EPYC, Intel Xeon).", "HSE06 single point, 4 runs (164 atoms): 441 to 606 s each on 16 vCPUs (AMD EPYC)."]}